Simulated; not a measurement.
{"formula": "Cs2CuH3", "space_group": "P6_3/mmc", "property": "electric field gradients and quadrupole couplings", "method": {"name": "r²SCAN+rVV10", "program": "dft", "known_error": "In our tests on 74 crystals, 83 quadrupole couplings of various elements lay typically 10% from the measured ones, and within 25% four times in five, though small ones can be far off."}, "notes": ["The gradients are for atoms at rest. Vzz is the tensor's principal value of largest size. A coupling is the size of eQVzz/h, for the isotope's tabulated quadrupole moment Q (Stone, IAEA, INDC(NDS)-0833, 2021). A site's number counts its element's sites in the structure's order.", "Our tests had no ²H.", "The remaining notes are on the crystal's structure and ground state.", "The gap in r²SCAN+rVV10 is typically 20 to 30% too narrow, by our tests."], "caution": "The crystal's structure or ground state is in some doubt; see the notes after the results.", "structure": {"cell": {"a": 6.658, "c": 7.39}, "sites": [["Cs", "2a", 0, 0, 0], ["Cs", "2c", "1/3", "2/3", 0.25], ["Cu", "2d", "1/3", "2/3", 0.75], ["H", "6h", 0.8041, 0.6082, 0.25]], "relaxed_in": "r²SCAN+rVV10", "starting_structure": "a calculated one, made by putting other elements into a structure from the Materials Project or the Crystallography Open Database and relaxing it with the learned potential PET-OMat"}, "values": {"sites": {"Cs1": {"Vzz_1e21_V_per_m2": 3.27, "asymmetry": 0.0, "isotope": "133Cs", "quadrupole_coupling_size_MHz": 0.271, "highest_NQR_line_MHz": 0.058}, "Cs2": {"Vzz_1e21_V_per_m2": 8.72, "asymmetry": 0.0, "isotope": "133Cs", "quadrupole_coupling_size_MHz": 0.723, "highest_NQR_line_MHz": 0.155}, "Cu": {"Vzz_1e21_V_per_m2": 18.4, "asymmetry": 0.0, "Vzz_axis": "along c", "isotope": "63Cu", "quadrupole_coupling_size_MHz": 98.0, "highest_NQR_line_MHz": 49.0}, "H": {"Vzz_1e21_V_per_m2": 0.87, "asymmetry": 0.14, "isotope": "2H", "quadrupole_coupling_size_MHz": 0.06, "highest_NQR_line_MHz": 0.047}}}, "ground_state": {"method": "r²SCAN+rVV10", "program": "dft", "energy_above_hull_meV_per_atom": 59, "magnetic_order": "none"}, "notes_on_the_results": {"notes": ["By Löwdin's projections, Cu's d orbitals hold 9.77 electrons, and dxy + dx²−y² − (dxz + dyz)/2 − dz² is −0.05, with z along the axis of Vzz. These counts move charge from anions to cations, so they compare only between sites with like neighbours, and to about 0.03 electron. A positive imbalance makes Vzz more positive, but uneven p orbitals, which aren't counted, often outweigh it.", "The remaining notes are on the crystal's structure and ground state.", "Another structure of this formula, one from Alexandria in space group C2/c, lies 14 meV per atom below the crystal."]}, "run_times": {"this_property": ["r²SCAN+rVV10 single point with electric field gradients (12 atoms, 180 k-points): 22 s on 4 vCPUs (Intel Xeon).", "r²SCAN+rVV10 single point (12 atoms, 180 k-points): 18 s on 4 vCPUs (Intel Xeon).", "Together these used 2.7 vCPU-minutes."]}}